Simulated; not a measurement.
{"formula": "K4ScPu3S8", "space_group": "R-3m", "property": "Bader charges", "method": {"name": "r²SCAN+rVV10, with Bader's analysis of the density", "program": "our DFT code", "known_error": "In our tests on over 100 crystals, our DFT code's and VASP's mean charges of an element differed by 0.01 e in the median, and by about 0.3 e at most, in perchlorates, where our DFT code's match a calculation with all the electrons."}, "notes": ["A Bader charge is not an oxidation state: in a salt it's usually smaller, and in an alloy it also counts how the atoms share the space.", "Our own script averages the atoms' charges, and gives any maximum of the density on a bond between two like atoms of a non-metal or metalloid to those atoms.", "The values leave out spin–orbit coupling.", "The remaining notes are on the crystal's structure and ground state.", "A partly filled 5f shell has several states in r²SCAN, and a calculation can end in one that is up to 0.1 eV per atom above the lowest, with another gap and another ranking of the magnetic orders.", "r²SCAN puts the filled 5f levels of plutonium too high and the empty ones too low, so the real gap may be much wider than r²SCAN's.", "With spin–orbit coupling a gap in r²SCAN+rVV10 is usually too narrow, so it needn't be nearer the real one than the gap without.", "r²SCAN+rVV10 can choose the wrong magnetic order, or give one to a crystal that really has none."], "caution": "The crystal's structure or ground state is in some doubt; see the notes after the results.", "values": {"mean_charges_e": {"K": 0.8, "Sc": 1.9, "Pu": 1.81, "S": -1.32}, "mean_basin_volumes_Å3": {"K": 20.8, "Sc": 10.7, "Pu": 20.6, "S": 32.0}}, "structure": {"cell": {"a": 8.109, "c": 21.7}, "sites": [["K", "3a", 0, 0, 0], ["K", "9e", 0.5, 0, 0], ["Sc", "3b", 0, 0, 0.5], ["Pu", "9d", 0.5, 0, 0.5], ["S", "6c", 0, 0, 0.2365], ["S", "18h", 0.1588, 0.8412, 0.5668]], "relaxed_in": "r²SCAN+rVV10", "starting_structure": "a calculated one from the Alexandria database"}, "ground_state": {"method": "r²SCAN+rVV10", "program": "our DFT code", "energy_above_hull_meV_per_atom": 8, "magnetic_order": "ferromagnetic", "kind_of_order_is_decided_in_this_method": false}, "notes_on_the_results": {"notes": ["The remaining notes are on the crystal's structure and ground state.", "The ground state's moments on plutonium are the spins alone, without the orbital moments that spin–orbit coupling brings. The real moments on plutonium, and their order, may be quite different, or they may vanish.", "The magnetic order is undecided, since the lowest states are too close to rank with confidence."]}, "run_times": {"this_property": ["Our DFT code, r²SCAN+rVV10 single point with Bader charges (16 atoms, 100 k-points, spin-polarised): 42 s on 16 vCPUs (Intel Xeon)."]}}